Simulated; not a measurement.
{"formula": "NaB3O5", "space_group": "P2_1/c", "property": "relaxed structure and ground state", "method": {"name": "AM05", "program": "VASP 6.6.1", "in_general": "The crystal is relaxed with density functional theory in VASP, a plane-wave PAW code, using AM05, a GGA functional, with spin. DFT starts from a learned potential's guess (PET-MAD or PET-OMat) where that lies near the starting structure, and from the starting structure too where the guess goes far. A few collinear magnetic orders are tried wherever a moment survives, and the relaxation keeps the starting symmetry unless such an order lowers it. All this is at 0 K, for perfectly ordered crystals, without zero-point energy, spin–orbit coupling, a Hubbard U or long-range dispersion forces. VASP gives the energies, forces and stresses, and our own optimiser moves the atoms and the cell, with the stress corrected for the finite cutoff."}, "values": {"volume_Å3_per_atom": 11.51, "density_g_per_cm3": 2.17, "band_gap_eV": 5.42, "least_direct_gap_eV": 5.42, "magnetic_order": "none"}, "structure": {"cell": {"a": 9.207, "b": 11.081, "c": 12.187, "beta": 91.1}, "sites": [["Na", "4e", 0.0583, 0.164, 0.2158], ["Na", "4e", 0.3889, 0.0899, 0.0789], ["Na", "4e", 0.4031, 0.6325, 0.0643], ["B", "4e", 0.0107, 0.2225, 0.9203], ["B", "4e", 0.1474, 0.6056, 0.4638], ["B", "4e", 0.2039, 0.6214, 0.6636], ["B", "4e", 0.2459, 0.1575, 0.4634], ["B", "4e", 0.2728, 0.1155, 0.6753], ["B", "4e", 0.2839, 0.5405, 0.8456], ["B", "4e", 0.3207, 0.5433, 0.3124], ["B", "4e", 0.3513, 0.1688, 0.8592], ["B", "4e", 0.359, 0.7408, 0.7886], ["O", "4e", 0.0235, 0.6778, 0.4762], ["O", "4e", 0.0625, 0.681, 0.6709], ["O", "4e", 0.1128, 0.191, 0.4046], ["O", "4e", 0.1776, 0.5767, 0.3581], ["O", "4e", 0.2183, 0.5216, 0.7452], ["O", "4e", 0.2242, 0.1624, 0.58], ["O", "4e", 0.2266, 0.57, 0.554], ["O", "4e", 0.2976, 0.5035, 0.1976], ["O", "4e", 0.2999, 0.0385, 0.4297], ["O", "4e", 0.2943, 0.2018, 0.758], ["O", "4e", 0.316, 0.7151, 0.684], ["O", "4e", 0.3476, 0.6534, 0.8698], ["O", "4e", 0.3645, 0.2487, 0.4417], ["O", "4e", 0.3917, 0.0516, 0.8792], ["O", "4e", 0.4163, 0.6493, 0.3165]], "relaxed_in": "AM05", "starting_structure": "a measured one from the Crystallography Open Database", "before_relaxation": {"space_group": "P2_1/c", "cell": {"a": 8.99, "b": 11.033, "c": 12.107, "beta": 90.5}, "sites": [["Na", "4e", 0.0594, 0.161, 0.2141], ["Na", "4e", 0.3858, 0.0949, 0.0805], ["Na", "4e", 0.3992, 0.63, 0.0638], ["B", "4e", 0.0154, 0.2197, 0.9165], ["B", "4e", 0.1452, 0.6018, 0.4649], ["B", "4e", 0.2049, 0.6195, 0.6643], ["B", "4e", 0.2488, 0.1577, 0.4641], ["B", "4e", 0.2773, 0.1189, 0.6741], ["B", "4e", 0.286, 0.5403, 0.8471], ["B", "4e", 0.3214, 0.5399, 0.3115], ["B", "4e", 0.3603, 0.1726, 0.8572], ["B", "4e", 0.3601, 0.7412, 0.7882], ["O", "4e", 0.0177, 0.6729, 0.4795], ["O", "4e", 0.0598, 0.6797, 0.6742], ["O", "4e", 0.1157, 0.1913, 0.4008], ["O", "4e", 0.1735, 0.5718, 0.3593], ["O", "4e", 0.221, 0.5198, 0.7472], ["O", "4e", 0.2231, 0.1664, 0.5803], ["O", "4e", 0.2273, 0.5677, 0.5546], ["O", "4e", 0.2973, 0.5009, 0.1969], ["O", "4e", 0.3031, 0.0365, 0.4326], ["O", "4e", 0.3084, 0.2056, 0.7545], ["O", "4e", 0.3193, 0.7147, 0.6837], ["O", "4e", 0.3477, 0.6555, 0.8709], ["O", "4e", 0.3723, 0.2457, 0.4408], ["O", "4e", 0.3953, 0.0541, 0.8796], ["O", "4e", 0.4169, 0.6472, 0.3163]]}}, "measured": ["The calculation began from the structure of COD 2107353 (Krogh-Moe, Acta Crystallographica Section B, 1972)."], "notes_on_the_results": {"notes": ["Relaxed NaB₃O₅: space group P2_1/c, 108 atoms in the primitive cell, 11.51 Å³ per atom, 2.17 g/cm³", "Neighbours: Na1 has 7 O at 2.36 to 2.98 Å. Na2 has 6 O at 2.28 to 2.87 Å [1 more O at 3.14 Å]. Na3 has 6 O at 2.38 to 2.93 Å [1 more O at 3.08 Å]. B1, B2, B5, B6, B8 and B9 have 3 O at 1.34 to 1.41 Å. B3, B4 and B7 have 4 O at 1.44 to 1.51 Å. O1, O2, O3, O4, O7, O8, O11, O12 and O15 have 2 B at 1.36 to 1.49 Å (118 to 134° apart) and 1 Na at 2.28 to 2.53 Å. O5 has 2 B at 1.37 and 1.49 Å (121° apart) and 2 Na at 2.55 and 2.87 Å. O6 and O10 have 2 B at 1.34 to 1.44 Å (120 to 142° apart) and 1 Na at 2.67 to 2.98 Å. O9 has 2 B at 1.35 and 1.47 Å (139° apart) and 2 Na at 2.67 and 2.93 Å. O13 and O14 have 2 B at 1.36 to 1.51 Å (117 to 121° apart) and 2 Na at 2.46 to 2.60 Å. The shortest Na–B distance is 2.83 Å and Na–Na 3.46 Å.", "Elemental O couldn't be calculated in AM05, so there is no formation energy.", "Magnetism: no moments survive from a start with parallel spins.", "Band gap (AM05): 5.42 eV, direct, at Γ."]}, "run_times": {"this_calculation": ["The learned potential PET-MAD, first guess at the structure, which DFT may not use (108 atoms): 37 s on 4 vCPUs (Intel Xeon).", "VASP, AM05 single point, 2 runs (108 atoms): 21 min (16 k-points) and 4.1 h (4 k-points, spin-polarised, light settings) on 32 vCPUs (AMD EPYC).", "The learned potential PET-OMat, finite-difference Hessian to precondition DFT's relaxation (108 atoms): 42 s on 4 vCPUs (Intel Xeon).", "VASP, AM05 relaxation (108 atoms, 4 k-points, 7 steps): 2.8 h on 32 vCPUs (AMD EPYC).", "VASP, AM05 single point with band energies (108 atoms, 12 k-points, bands at 62 k-points): 73 min on 32 vCPUs (AMD EPYC).", "Together these used 271 vCPU-hours."]}}